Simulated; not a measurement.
{"formula": "Sm2Rh3Ge5", "space_group": "Ibam", "property": "orbital make-up of the electronic states", "method": {"name": "r²SCAN, with Löwdin's projections of the states", "program": "our DFT code", "known_error": "In our tests on 61 crystals, our DFT code and VASP agreed within 0.05 eV on a centre and 1 point on a share nine times in ten, but another choice of orbitals often changes a share by 10 to 60% of itself, and typically moves a centre by 0.1 eV, or by 0.3 for an early metal's d and 0.7 for a metal's p."}, "notes": ["Our DFT code projects the states on free atoms' orbitals, made orthogonal by Löwdin's method, and our own script averages over energy, so counts and shares are approximate.", "A shell's centre is the mean energy of the middle 80% of its filled states, over all its element's atoms, and its marks are the means around their 10% and 90% points. Its count includes its share of the bonds, so a formally empty shell has one too.", "Energies are from the Fermi level, and states are counted down to −12 eV, or −17 for Sm 5d, Ge 4s and Ge 4p. A shell may have gaps between its marks, so its centre is a mean and needn't be a level. Weight in a distant band can pull a mark far out, and the centre too.", "Densities of states are of both spins, and are converged to about 5%, except beside narrow peaks and in dips. Those at the Fermi level are averaged over about 0.1 eV, so beside a steep edge they take in its tail.", "The rest of the states lies in shells that aren't named, such as most elements' outer s, or in no orbital, as between the atoms. Most metals' empty p shells aren't projected on, so their neighbours' counts and shares take in part of that weight.", "The d shell of Sm is wide enough to take in part of the neighbours' states, so its weight in the filled states and at the Fermi level can be too high.", "The remaining notes are on the crystal's structure and ground state.", "Sm is calculated as trivalent, with its 4f electrons held in the core, so their moment and levels are left out. Its PAW file is pslibrary's, regenerated with an added f projector that was set by agreement with VASP."], "caution": "The crystal's structure or ground state is in some doubt; see the notes after the results.", "structure": {"cell": {"a": 10.063, "b": 11.947, "c": 6.006}, "sites": [["Sm", "8j", 0.2303, 0.3666, 0], ["Rh", "4a", 0, 0, 0.25], ["Rh", "8j", 0.1068, 0.6411, 0], ["Ge", "4b", 0.5, 0, 0.25], ["Ge", "8g", 0, 0.2222, 0.25], ["Ge", "8j", 0.1607, 0.0991, 0]], "relaxed_in": "r²SCAN", "starting_structure": "a calculated one from the Materials Project"}, "values": {"filled_shells": {"Sm 5d": {"electrons_per_atom": 2.2, "centre_eV": -2.71, "lower_mark_eV": -8.1, "upper_mark_eV": -0.4}, "Rh 4d": {"electrons_per_atom": 8.4, "centre_eV": -2.97, "lower_mark_eV": -5.0, "upper_mark_eV": -1.2}, "Ge 4s": {"electrons_per_atom": 1.3, "centre_eV": -9.1, "lower_mark_eV": -11.5, "upper_mark_eV": -4.5}, "Ge 4p": {"electrons_per_atom": 2.7, "centre_eV": -3.55, "lower_mark_eV": -7.2, "upper_mark_eV": -0.8}}, "states_at_the_fermi_level_per_eV_per_atom": 0.43, "mean_states_per_eV_per_atom_in_ranges_from_the_fermi_level": {"−1.5 to 0 eV": 0.5, "−0.3 to 0 eV": 0.52, "0 to 0.3 eV": 0.43, "0 to 1.5 eV": 0.31}, "shares_at_the_fermi_level_percent": {"Rh 4d": 36, "Ge 4p": 32, "Sm 5d": 23, "Ge 4s": 4, "the rest": 5}, "states_at_the_fermi_level_per_eV_per_atom_of_its_element": {"Sm 5d": 0.5, "Rh 4d": 0.51, "Ge 4s": 0.037, "Ge 4p": 0.27}}, "ground_state": {"method": "r²SCAN", "program": "our DFT code", "energy_above_hull_meV_per_atom": 0, "magnetic_order_without_4f_moments": "antiferromagnetic", "kind_of_order_is_decided_in_this_method": false}, "notes_on_the_results": {"notes": ["Within 1.5 eV of the Fermi level the density of states, per eV and atom and averaged over about 0.1 eV, is highest (0.74) at the lower end of that range. Within 1.5 eV of the Fermi level it is lowest (0.19) at +0.55 eV.", "The remaining notes are on the crystal's structure and ground state.", "The crystal's relaxation began in space group C2/c with 20 atoms in the primitive cell, and ended within 0.03 Å of the higher symmetry of space group Ibam.", "The magnetic order is undecided, since the lowest states are too close to rank with confidence. DFT often gives a metal weak moments, outside its 4f shells, that the real one lacks, so this one's may not be real. In the real crystal, ordered 4f spins can induce such weak moments, and set their order."]}, "run_times": {"this_property": ["Our DFT code, r²SCAN single point with density of states (40 atoms, 105 k-points, 540-point k-mesh for the density of states, spin-polarised): 37 min on 16 vCPUs (AMD EPYC)."]}}